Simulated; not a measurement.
{"formula": "Al2SiO4F2", "space_group": "Pnma", "property": "large polarons", "method": {"name": "r²SCAN, by Fröhlich's model and Feynman's solution of it, from the band masses, the Born charges and the vibrations at Γ", "program": "dft", "known_error": "In our tests on six simple semiconductors and halides, the electrons' coupling lay within 20% of the value that follows from measurements in five (listed by Devreese, arXiv:cond-mat/0004497) and was half of it in CuCl (whose measured phonon we took from memory), and holes, edges of d or f bands and compounds of Pb, Bi or Po weren't tested."}, "notes": ["Masses are in electron masses, at the polar phonons' energy from each band edge, and α is the Fröhlich coupling. The model leaves out short-range forces, which can trap a carrier whatever its α.", "The remaining notes are on the crystal's structure and ground state.", "The gap in r²SCAN is typically 20 to 30% too narrow, by our tests."], "structure": {"cell": {"a": 8.796, "b": 8.392, "c": 4.652}, "sites": [["Al", "8d", 0.1306, 0.0829, 0.0966], ["Si", "4c", 0.4402, 0.25, 0.8976], ["O", "4c", 0.0317, 0.25, 0.296], ["O", "4c", 0.2559, 0.25, 0.9578], ["O", "8d", 0.0108, 0.5922, 0.2107], ["F", "8d", 0.2476, 0.5569, 0.9023]], "relaxed_in": "r²SCAN", "starting_structure": "a measured one from the Crystallography Open Database"}, "values": {"electron_frohlich_coupling": 1.88, "electron_polaron_binding_meV": 191, "electron_polaron_mass_m_e": 0.67, "hole_frohlich_coupling": 4.91, "hole_polaron_binding_meV": 526, "hole_polaron_mass_m_e": 14, "mean_longitudinal_polar_phonon_meV": 99}, "ground_state": {"method": "r²SCAN", "program": "dft", "energy_above_hull_meV_per_atom": 0, "magnetic_order": "none"}, "notes_on_the_results": {"notes": ["ε∞ is 2.58 and ε₀ is 6.51, and 1/ε∞ − 1/ε₀, as a mean over directions, is 0.233. The longitudinal polar modes that screen most lie between 64 and 129 meV.", "Electrons, at Γ: the conductivity mass is 0.47, and α uses ⟨√m⟩² = 0.46. Summed over the polar modes, α is 1.88, and with a mean phonon of 99 meV the length √(ħ/2mω) is 9.1 Å. The polaron is bound by 191 meV, and its mass is 0.67.", "Holes, at Γ: the conductivity mass is 3.3, and α uses ⟨√m⟩² = 3.2. Summed over the polar modes, α is 4.91, and with a mean phonon of 99 meV the length √(ħ/2mω) is 3.5 Å. The polaron is bound by 526 meV, and its mass is 14. With the band's anisotropy, the coupling adds to the polaron's mass, to first order, as α = 5.41 would in a round band. By direction and band, the masses run from about 1.7 to 6.4 or more, so one mass stands for them only roughly. So heavy a carrier, with so short a length, may really be a small polaron, which this model doesn't describe.", "Each band within 0.12 eV of an edge is calculated out to 0.4 Å⁻¹ from it, and interpolated smoothly between the calculated directions. The conductivity mass is from the carriers' mean squared speed in those bands, by Boltzmann's weights. Their kT is set to two fifths of the phonons' energy, so that a parabolic band's current would be carried at that energy.", "For the coupling and the range of masses, a band is taken as a parabola in each direction, which understates α and the polaron's mass where it flattens further out. Where it doesn't reach the phonons' energy, the parabola is fitted where it comes nearest to that, and is rough. In the coupling, a split-off band counts by its Boltzmann factor at 300 K, or is left out if it's over 0.04 eV away and flat in some direction. A polaron's mass is the conductivity mass times the factor that Feynman's whole solution gives for the ellipsoid that best fits its band."]}, "run_times": {"this_property": ["r²SCAN DFPT Γ-point phonons, permittivity and Born charges with their ground state (36 atoms, 45 k-points, further k-points of its own for the field's response): 70 s on 16 vCPUs (AMD EPYC).", "r²SCAN single point with band energies (36 atoms, 45 k-points, bands at 56 k-points): 11 s on 16 vCPUs (AMD EPYC).", "Together these used 22 vCPU-minutes."]}}